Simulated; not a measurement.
{"formula": "La3YCu2O8", "space_group": "P4mm", "property": "refractive index and optical absorption", "method": {"name": "r²SCAN by independent particles, moved to HSE06's gap, without excitons, local fields, phonons or spin–orbit coupling", "program": "dft", "known_error": "We have no test on magnets, and in our tests on 54 other crystals with direct gaps over 1.2 eV, it missed the refractive index measured below the gap by 3% on average."}, "notes": ["The onsets share the error of HSE06's gap. In our tests on nine magnetic oxides of copper, HSE06's gap was always wider than the measured one, by 1.4 eV on average.", "The remaining notes are on the crystal's structure and ground state.", "r²SCAN can choose the wrong magnetic order, or give one to a crystal that really has none."], "caution": "Some of these results are doubtful; see the notes after them.", "structure": {"cell": {"a": 3.952, "c": 12.393}, "sites": [["La", "1a", 0, 0, 0], ["La", "1a", 0, 0, 0.3035], ["La", "1b", 0.5, 0.5, 0.5125], ["Y", "1b", 0.5, 0.5, 0.8048], ["Cu", "1a", 0, 0, 0.6671], ["Cu", "1b", 0.5, 0.5, 0.1518], ["O", "2c", 0.5, 0, 0.1515], ["O", "2c", 0.5, 0, 0.4078], ["O", "2c", 0.5, 0, 0.665], ["O", "2c", 0.5, 0, 0.8953]], "relaxed_in": "r²SCAN", "starting_structure": "a guess, made by putting other elements into another crystal's structure, and relaxing or resizing it with learned potentials"}, "values": {"refractive_index_at_long_wavelengths": 2.26, "electronic_permittivity": 5.1, "refractive_index_at_589_nm": 2.44, "refractive_index_at_589_nm_by_polarisation": {"across c": 2.64, "along c": 2.0}, "birefringence_at_long_wavelengths": 0.42, "birefringence_at_589_nm": 0.634, "abbe_number": null, "onset_of_direct_absorption_at_1_per_μm_eV": 3.04, "onset_above_band_gap_eV": 0.87, "onset_of_direct_absorption_at_10_per_μm_eV": 3.11, "direct_absorption_at_589_nm_per_μm": 0, "efficiency_of_an_ideal_solar_cell_0.5_μm_thick_by_direct_absorption_percent": 3.4}, "ground_state": {"method": "r²SCAN", "program": "dft", "energy_above_hull_meV_per_atom": 17, "magnetic_order": "antiferromagnetic"}, "notes_on_the_results": {"notes": ["Every transition is moved up by 1.96 eV, which makes the least direct gap 2.61 eV, as in HSE06. The band gap in HSE06 is 2.17 eV, and without phonons nothing is absorbed between the two.", "The transition across r²SCAN's least direct gap is forbidden or nearly so: its Kane energy 2|p|²/m is under 0.01 eV. The first transition at that point whose mean Kane energy is 1 eV or more lies 3.03 eV higher.", "Direct absorption that is under 1 per μm, but can still matter in a thick piece, begins at the least direct gap of 2.61 eV.", "Some polarisation reaches 1 per μm at 3.02 eV, and at 3.59 eV all of them do, a spread of 0.57 eV. By axis, it is first reached at 3.03 eV across c and 3.59 eV along c.", "Up to 10 eV, the mean ε₂, smoothed, has peaks of 11 at 3.2 eV and 4.9 at 8.3 eV.", "The mean index rises by 0.2304 from 656 to 486 nm, for an Abbe number of 6.3, which doesn't count, since the crystal absorbs at or near those wavelengths.", "Sunlight (AM1.5G) offers 11.1 mA/cm² above the band gap of 2.17 eV, of which a film 500 nm thick on a mirror, with no reflection at its front, absorbs 2.0 by direct transitions. With only the radiative loss of a perfect absorber with that gap, a film's efficiency would be 3.4%. With so indirect a gap a real film also absorbs with a phonon's help, as silicon does, and could be far more efficient. That is as uncertain as the absorption near the edge.", "The shift exceeds the gap that it corrects, so the strength of the absorption near the edge is uncertain. Where that absorption is strong, the index is uncertain too, even at long wavelengths. In a magnet one shift for all transitions is crude, and those within an ion's own shell, which colour many such crystals, are missing. r²SCAN misplaces the f levels of La, so the transitions from or to them are unreliable.", "The remaining notes are on the crystal's structure and ground state.", "Without a U, the gap in r²SCAN of a compound with moments on an open d shell can be several times too narrow."]}, "run_times": {"this_property": ["HSE06 single point with band energies (28 atoms, 16 k-points, bands at 3 k-points, spin-polarised): 1.9 min on 16 vCPUs (AMD EPYC).", "r²SCAN single point with independent-particle optics, 2 runs (28 atoms, 100 k-points, spin-polarised): 1.9 min (1 k-point for the optics, 118 empty bands) and 64 min (166 empty bands) on 16 vCPUs (AMD EPYC).", "Together these used 18 vCPU-hours."]}}